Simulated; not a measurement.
{"material": "amorphous La₅₃Zr₄₀Ge₇ oxide", "nominal_atomic_percent": {"Ge": 2.56, "La": 19.38, "O": 63.44, "Zr": 14.63}, "how_its_cells_were_made": "The learned potential PET-MAD-S 1.6 cooled 6 melts of about 101 atoms (starting temperature 3900 to 4500 K) at 86 to 98 K/ps, with its pressure corrected to DFT's, to 45% of their starting temperature, and then to 300 K in a few ps. VASP, in r²SCAN+rVV10 without spin, then relaxed each glass's atoms and volume at 0 K. Springs kept the hot anions from pairing. So fast a quench leaves more disorder than a real glass has, and the composition may really crystallise or unmix.", "cell": "Number 4 of 6. One cell's values scatter about the glass's.", "atoms_in_the_cell": {"Ge": 2, "La": 20, "O": 64, "Zr": 15}, "structure": {"method": "A learned potential's quench, last relaxed in r²SCAN+rVV10 by our DFT code.", "cubic_cell_side_angstrom": 11.351, "positions_angstrom": {"Ge": [[10.08, 7.25, 1.16], [6.57, 9.54, 9.31]], "La": [[9.9, 2.68, 8.82], [1.3, 9.48, 3.18], [7.51, 5.64, 3.09], [10.77, 6.0, 6.87], [0.62, 11.31, 10.72], [0.77, 5.61, 3.36], [6.5, 7.26, 6.88], [7.6, 0.49, 11.22], [7.26, 2.03, 3.38], [1.93, 2.08, 3.06], [7.05, 0.65, 6.91], [9.81, 9.16, 8.64], [3.91, 11.35, 5.33], [1.87, 2.65, 6.97], [5.31, 3.45, 8.74], [3.52, 5.87, 1.23], [10.06, 3.3, 0.97], [6.22, 8.09, 1.11], [4.49, 4.34, 4.76], [4.29, 11.28, 1.12]], "O": [[7.89, 7.97, 3.91], [11.02, 7.13, 4.75], [6.16, 0.26, 4.59], [6.72, 5.51, 5.43], [2.57, 9.27, 5.23], [2.89, 2.07, 9.1], [8.03, 5.43, 7.89], [7.92, 3.8, 1.57], [0.9, 9.28, 9.22], [8.53, 7.23, 0.29], [10.25, 8.56, 2.33], [7.3, 7.94, 9.19], [5.97, 1.61, 1.32], [2.51, 11.11, 7.38], [10.02, 5.76, 2.1], [4.15, 3.89, 11.07], [6.96, 4.37, 10.28], [2.35, 6.44, 9.82], [3.03, 10.57, 10.48], [4.0, 6.63, 5.86], [10.56, 10.31, 4.05], [9.83, 4.76, 10.42], [7.91, 10.64, 8.99], [7.69, 10.26, 2.19], [10.25, 6.89, 9.11], [5.12, 9.35, 2.83], [0.34, 2.18, 10.48], [8.69, 4.0, 4.32], [8.97, 1.56, 5.38], [0.72, 4.46, 8.59], [11.12, 9.53, 6.54], [9.85, 3.78, 6.7], [5.52, 8.96, 5.39], [5.43, 1.17, 9.97], [0.34, 1.42, 5.27], [5.09, 6.57, 3.22], [8.41, 10.24, 5.57], [1.46, 7.13, 7.13], [6.01, 9.84, 10.95], [10.27, 0.46, 7.86], [5.45, 10.12, 8.11], [7.54, 2.67, 7.91], [0.25, 7.31, 0.27], [6.32, 2.87, 5.53], [9.19, 1.22, 2.08], [5.72, 3.86, 2.83], [5.12, 6.01, 8.38], [5.91, 5.82, 0.9], [3.39, 8.42, 8.33], [3.47, 4.24, 7.21], [0.65, 4.33, 5.38], [2.76, 4.37, 2.97], [3.14, 2.23, 5.02], [2.59, 1.61, 0.77], [9.79, 10.46, 11.29], [8.86, 2.11, 10.66], [0.47, 11.06, 1.66], [11.26, 3.28, 3.01], [1.23, 4.58, 0.31], [9.03, 7.77, 6.65], [2.98, 11.27, 3.12], [3.85, 8.09, 0.37], [4.8, 1.3, 7.27], [2.42, 7.42, 3.03]], "Zr": [[6.08, 3.74, 0.74], [0.37, 5.75, 10.13], [7.79, 3.99, 6.29], [10.28, 0.06, 5.88], [2.26, 3.01, 10.8], [6.81, 9.8, 4.02], [1.71, 9.17, 7.13], [9.61, 8.52, 4.87], [3.24, 6.19, 7.77], [9.8, 10.67, 1.96], [4.04, 0.27, 8.85], [8.22, 5.89, 9.83], [4.1, 7.89, 4.26], [2.66, 8.47, 10.13], [10.45, 3.04, 4.85]]}}, "density": {"method": "The volume that VASP's r²SCAN+rVV10 gave after the learned potential's quench.", "known_error": "It was 4% from the measured density (root mean square) in 45 oxide glasses and dense films.", "g_per_cm3": 6.04}, "thermal_conductivity": {"method": "Calculated by the harmonic theory of Allen and Feldman, in r²SCAN+rVV10 without spin, by our plane-wave PAW DFT code. That relaxed the cell's atoms again at its volume, to 0.003 eV/Å, and found its force constants by perturbation theory, at 500 eV and Γ. They were interpolated to 4×4×4 wavevectors, with the long-ranged forces of the Born charges. A mode's diffusivity sums its couplings to the others by the heat flux, and we gave that sum's delta function a Gaussian's standard deviation of 0.94 meV, which is four spacings of the lower half of the modes. The modes have Bose–Einstein statistics, and the structure is frozen at every temperature. Anharmonicity, the long free paths of sound waves, any electrons' heat and a film's interfaces are left out.", "known_error": "It usually reads low, and it failed its check on films. For about 55 bulk oxide glasses at room temperature, it gave a median 0.8 of the measured value, and 0.65 to 1.1 for eight in ten. About a quarter of those were measured as diffusivities, which we multiplied by our own heat capacities. For 19 oxide and nitride films the median was 0.8 too, but that range was 0.5 to 1.6, and it predicted the changes between one laboratory's films no better than assuming none. In–Zn and In–Ga–Zn oxides read 0.45 to 0.75, and no oxide of Hf or Zr could be checked. Other temperatures are nearly unchecked, and the cold values can be much lower still, as Si₃N₄'s was at 100 K.", "at_300_k_w_per_m_k": 0.768, "along_x_y_and_z_at_300_k_w_per_m_k": [0.756, 0.808, 0.739], "by_temperature_w_per_m_k": {"100 K": 0.415, "150 K": 0.559, "200 K": 0.657, "250 K": 0.723, "300 K": 0.768, "400 K": 0.821, "500 K": 0.849, "600 K": 0.866}}, "dielectric_response": {"method": "Perturbation theory in r²SCAN+rVV10 by our DFT code, on a shifted 2×2×2 mesh, with the ions' part from the harmonic modes at Γ. One soft mode can dominate that part in a cell.", "known_error": "These weren't themselves checked against measurements. In 356 oxide cells both constants were a median 2% above those of a method in VASP, whose static constant erred by about 25% against measured oxides. That one was 1.6 to 1.8 times too high for five of nine films with much La or Zr, and only 0.4 to 0.6 of the four highest measured constants, those of Nb₂O₅, SrTa₂O₆, LaLuO₃ and a bismuth borate.", "electronic_dielectric_constant": 4.41, "static_dielectric_constant": 25.9, "mean_born_charges_e": {"Ge": 3.35, "La": 4.2, "O": -2.59, "Zr": 5.01}}, "run_times": ["r²SCAN+rVV10 relaxation, perturbation theory with a field and Allen–Feldman sums in our DFT code (101 atoms): 684 s on 16 vCPUs (AMD EPYC)."]}